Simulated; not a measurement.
{"formula": "W5B21", "space_group": "P6_3/m", "property": "relaxed structure and ground state", "method": {"name": "r²SCAN0", "program": "dft", "in_general": "The crystal is relaxed with density functional theory in a plane-wave PAW code, using r²SCAN0, a hybrid of r²SCAN with a quarter of exact exchange, with spin. DFT starts from a learned potential's guess (PET-MAD or PET-OMat) where that lies near the starting structure, and from the starting structure too where the guess goes far. A few collinear magnetic orders are tried wherever a moment survives, and the relaxation keeps the starting symmetry unless such an order lowers it. All this is at 0 K, for perfectly ordered crystals, without zero-point energy, spin–orbit coupling, a Hubbard U or long-range dispersion forces. Here r²SCAN relaxes each crystal first and searches its magnetic orders. r²SCAN0 then relaxes it again on a coarser k-mesh, and its energy is corrected to the usual mesh by the change that r²SCAN shows between the two. In HSE06, where we tested it, that leaves an error of about 2 meV per atom in an insulator, and up to 20 in a metal. Where both functionals give a crystal no moments and a gap of over 0.15 eV, and r²SCAN shows that the coarser mesh displaces its structure, that is corrected in the same way.", "caveats": ["The compound usually called WB₄ is really about WB₄.₂, with triangles of B in place of a third of the W on one site, at random. This is an ordered model of it. Stoichiometric WB₄, made under high pressure, is calculated apart."]}, "notes": ["r²SCAN0 began from r²SCAN's result, and ran on a coarser k-mesh. Its energy is corrected to the usual mesh by the change that r²SCAN shows between the two, which in a metal leaves it uncertain by 5 to 20 meV per atom."], "structure": {"cell": {"a": 8.931, "c": 6.311}, "sites": [["W", "2a", 0, 0, 0.25], ["W", "2c", "1/3", "2/3", 0.25], ["W", "6h", -0.0017, 0.3352, 0.25], ["B", "6h", 0.5476, 0.3362, 0.25], ["B", "12i", 0.1106, 0.2224, 0.0018], ["B", "12i", 0.1108, 0.5539, -0.0047], ["B", "12i", 0.2197, 0.4439, -0.0035]], "relaxed_in": "r²SCAN0", "starting_structure": "a guess, made by ordering the partly filled sites of the structure that Lech et al. measured in 2015", "before_relaxation": {"space_group": "P6_3/m", "cell": {"a": 9.008, "c": 6.336}, "sites": [["W", "2a", 0, 0, 0.25], ["W", "2c", "1/3", "2/3", 0.25], ["W", "6h", 0, 0.3333, 0.25], ["B", "6h", 0.5479, 0.3333, 0.25], ["B", "12i", 0.1106, 0.2211, 0], ["B", "12i", 0.1122, 0.5561, 0], ["B", "12i", 0.2228, 0.4455, 0]]}}, "values": {"volume_Å3_per_atom": 8.38, "density_g_per_cm3": 8.73, "formation_energy_eV_per_atom": -0.225, "band_gap_eV": 0.0, "magnetic_order": "none"}, "notes_on_the_results": {"notes": ["Relaxed W₅B₂₁: space group P6_3/m, 52 atoms in the primitive cell, 8.38 Å³ per atom, 8.73 g/cm³", "Neighbours: W1 and W2 have 12 B at 2.33 to 2.35 Å and 3 W at 2.98 to 3.00 Å. W3 has 14 B at 2.30 to 2.62 Å and 2 W at 2.98 and 3.00 Å. B1 has 6 B (2 at 1.80, 2 at 1.83 and 2 at 1.86 Å) and 2 W at 2.56 and 2.62 Å. B2 has 3 B (1 at 1.71 and 2 at 1.72 Å) and 4 W (1 at 2.33, 2 at 2.34 and 1 at 2.35 Å). B3 and B4 have 4 B at 1.69 to 1.83 Å and 3 W at 2.30 to 2.35 Å.", "Formation energy: −0.225 eV per atom, from bcc W (space group Im-3m) and α-rhombohedral B (space group R-3m).", "Magnetism: no moments. No lower state with moments came from a search in r²SCAN, or from a start with high spins in r²SCAN0.", "r²SCAN had relaxed the crystal to 8.50 Å³ per atom.", "Band gap (r²SCAN0): none, so it is a metal."]}, "run_times": {"this_calculation": ["The learned potential PET-MAD, first guess at the structure, which DFT may not use (52 atoms): 17 s on 4 vCPUs (Intel Xeon).", "r²SCAN single point, 3 runs (52 atoms): from 12 s (36 k-points, spin-polarised) to 27 s (288 k-points) on 16 vCPUs, summing to 57 s.", "r²SCAN single point (52 atoms, 36 k-points): 15 s on 4 vCPUs (AMD EPYC).", "r²SCAN relaxation (52 atoms, 150 k-points, 6 steps): 17 s on 16 vCPUs (AMD EPYC).", "r²SCAN0 single point (52 atoms, 36 k-points): 2.8 min on 16 vCPUs (AMD EPYC).", "r²SCAN0 single point, 2 runs (52 atoms, 36 k-points, spin-polarised): 3.7 to 5.5 min each on 32 vCPUs (AMD EPYC).", "r²SCAN0 relaxation (52 atoms, 36 k-points, 5 steps): 17 min on 16 vCPUs (Intel Xeon).", "Together these used 11 vCPU-hours."]}}